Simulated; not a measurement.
{"formula": "BaNb2O6", "space_group": "Pbam", "property": "Raman spectrum", "method": {"name": "harmonic modes at Γ, from force constants, Born charges and Raman tensors by perturbation theory in r²SCAN, with Placzek's formula for a powder's areas at 532 nm and 300 K, off resonance", "program": "The DFT code, with our own scripts for the modes, their symmetries and their areas", "known_error": "In our tests on 40 insulators, half of 110 measured Raman lines were met within 1.4%, and nine in ten within 7%; the line of largest area was the one that is measured strongest in 8 of 10 crystals (whose spectra we took from memory), and no efficiency was set against a measured one."}, "notes": ["Strongest means of largest area. Widths aren't calculated, and a narrow line may stand taller.", "The remaining notes are on the crystal's structure and ground state.", "A measured crystal that otherwise matches it is reported with a distortion to a lower symmetry, which the calculated one lacks.", "In a wide-gap oxide of Ti, V, Nb, Ta, Mo or W, the gap in r²SCAN is typically 0 to 15% below the measured edge of absorption, by our tests."], "caution": "Some of these results are doubtful; see the notes after them.", "structure": {"cell": {"a": 6.13, "b": 10.47, "c": 3.897}, "sites": [["Ba", "2a", 0, 0, 0], ["Nb", "4h", 0.0447, 0.3483, 0.5], ["O", "4g", 0.0925, 0.3483, 0], ["O", "4h", 0.1136, 0.8048, 0.5], ["O", "4h", 0.1955, 0.5397, 0.5]], "relaxed_in": "r²SCAN", "starting_structure": "a measured one from the Crystallography Open Database"}, "values": {"lines_allowed_by_symmetry": 24, "strongest_line_cm-1": 714, "strongest_line_percent_of_area": 24, "strongest_line_efficiency_1e-9_per_cm_per_sr": 730, "total_efficiency_1e-9_per_cm_per_sr": 3000, "lines": [{"frequency_cm-1": 21, "symmetry": "B3g", "area_percent_of_strongest": null, "kinetic_energy_and_motion": "Nb 100%"}, {"frequency_cm-1": 45, "symmetry": "B2g", "area_percent_of_strongest": null, "kinetic_energy_and_motion": "Nb 100%"}, {"frequency_cm-1": 114, "symmetry": "Ag", "area_percent_of_strongest": 12, "kinetic_energy_and_motion": "Nb 68%, O 32%"}, {"frequency_cm-1": 175, "symmetry": "B1g", "area_percent_of_strongest": 18, "kinetic_energy_and_motion": "O 58%, Nb 42%"}, {"frequency_cm-1": 176, "symmetry": "Ag", "area_percent_of_strongest": 5, "kinetic_energy_and_motion": "O 52%, Nb 48%"}, {"frequency_cm-1": 189, "symmetry": "B1g", "area_percent_of_strongest": 2, "kinetic_energy_and_motion": "Nb 55%, O 45%"}, {"frequency_cm-1": 193, "symmetry": "B2g", "area_percent_of_strongest": 61, "kinetic_energy_and_motion": "O 100%"}, {"frequency_cm-1": 224, "symmetry": "Ag", "area_percent_of_strongest": 84, "kinetic_energy_and_motion": "O 81%, Nb 19%"}, {"frequency_cm-1": 258, "symmetry": "B1g", "area_percent_of_strongest": 9, "kinetic_energy_and_motion": "O 69%, Nb 31%"}, {"frequency_cm-1": 274, "symmetry": "B3g", "area_percent_of_strongest": 20, "kinetic_energy_and_motion": "O 100%"}, {"frequency_cm-1": 291, "symmetry": "B2g", "area_percent_of_strongest": 16, "kinetic_energy_and_motion": "O 100%"}, {"frequency_cm-1": 311, "symmetry": "Ag", "area_percent_of_strongest": 17, "kinetic_energy_and_motion": "O 85%"}, {"frequency_cm-1": 333, "symmetry": "B3g", "area_percent_of_strongest": 2, "kinetic_energy_and_motion": "O 100%"}, {"frequency_cm-1": 359, "symmetry": "Ag", "area_percent_of_strongest": 20, "kinetic_energy_and_motion": "O 72%, Nb 28%"}, {"frequency_cm-1": 360, "symmetry": "B1g", "area_percent_of_strongest": "<1", "kinetic_energy_and_motion": "O 61%, Nb 39%"}, {"frequency_cm-1": 397, "symmetry": "B1g", "area_percent_of_strongest": "<1", "kinetic_energy_and_motion": "O 85%, Nb 15%"}, {"frequency_cm-1": 447, "symmetry": "B3g", "area_percent_of_strongest": "<1", "kinetic_energy_and_motion": "O 100%; stretches Nb–O"}, {"frequency_cm-1": 465, "symmetry": "B1g", "area_percent_of_strongest": "<1", "kinetic_energy_and_motion": "O 99%; stretches Nb–O"}, {"frequency_cm-1": 477, "symmetry": "Ag", "area_percent_of_strongest": 9, "kinetic_energy_and_motion": "O 98%; stretches Nb–O"}, {"frequency_cm-1": 499, "symmetry": "B2g", "area_percent_of_strongest": 12, "kinetic_energy_and_motion": "O 100%; stretches Nb–O"}, {"frequency_cm-1": 649, "symmetry": "Ag", "area_percent_of_strongest": 19, "kinetic_energy_and_motion": "O 84%, Nb 16%; stretches Nb–O"}, {"frequency_cm-1": 711, "symmetry": "B1g", "area_percent_of_strongest": "<1", "kinetic_energy_and_motion": "O 93%; stretches Nb–O"}, {"frequency_cm-1": 714, "symmetry": "Ag", "area_percent_of_strongest": 100, "kinetic_energy_and_motion": "O 97%; stretches Nb–O"}, {"frequency_cm-1": 837, "symmetry": "B1g", "area_percent_of_strongest": 6, "kinetic_energy_and_motion": "O 89%; stretches Nb–O"}], "optical_modes_by_where_symmetry_allows_them": {"Raman": "8Ag + 8B1g + 4B2g + 4B3g", "infrared": "4B1u + 9B2u + 9B3u", "neither Raman nor infrared": "5Au"}, "mean_electronic_permittivity": 4.86}, "ground_state": {"method": "r²SCAN", "program": "dft", "energy_above_hull_meV_per_atom": 0, "magnetic_order": "none"}, "notes_on_the_results": {"notes": ["Its lines under 50 cm⁻¹ aren't counted among the strongest, in the shares or in the efficiencies. They lie close to the laser's own line, and their areas go nearly as the inverse square of an unsure frequency. As calculated, and in percent of the strongest line above 50 cm⁻¹, those areas are under 1 at 21 and 505 at 45 cm⁻¹.", "The line at 224 cm⁻¹ is 84% as strong as the strongest, so a small error could make them change places.", "A separate calculation of its harmonic spectrum, by frozen waves, found no imaginary mode at its own wavevectors.", "The remaining notes are on the crystal's structure and ground state.", "The crystal's relaxation began in space group P2_1/c with 18 atoms in the primitive cell, and ended within 0.03 Å of the higher symmetry of space group Pbam."]}, "run_times": {"this_property": ["r²SCAN DFPT Γ-point phonons, permittivity and Born charges with their ground state (18 atoms, 36 k-points, 36-point k-mesh for the density and further k-points of its own for the field's response): 37 s on 16 vCPUs (AMD EPYC).", "r²SCAN DFPT Γ-point phonons with their ground state (18 atoms, 150 k-points): 2.1 min on 16 vCPUs (Intel Xeon).", "r²SCAN DFPT Raman tensors and χ⁽²⁾ with their ground state (18 atoms, 24 k-points, 48-point k-mesh for the density and further k-points of its own for the field's response): 5.1 min on 16 vCPUs (AMD EPYC).", "Together these used 2.1 vCPU-hours."]}}